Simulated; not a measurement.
{"formula": "HfNbO4", "space_group": "P2_1/c", "property": "vacancy", "of": {"defect": "Hf vacancy", "charge": 0}, "method": {"name": "r²SCAN supercell, relaxed in a fixed cell", "program": "dft", "known_error": "In 25 pure metals the vacancy's energy was 0.3 eV from the measured one on average and up to 1.1 eV off; no alloy or metallic compound was checked, and of magnetic compounds only two oxides, whose O vacancies were 0.3 and 0.9 eV too high."}, "notes": ["It is in an antiferromagnetic supercell of 96 atoms that repeats every 11.2 Å.", "In the compound the chemical potential of Hf is at most its element's, and wherever it is lower, the vacancy costs less by as much.", "The values leave out spin–orbit coupling.", "The remaining notes are on the crystal's structure and ground state.", "Without a U, r²SCAN can turn an insulating oxide or halide with moments into a metal.", "r²SCAN can give a metal moments that are too large, or that the real one lacks, and can choose the wrong order."], "structure": {"cell": {"a": 5.768, "b": 4.784, "c": 5.791, "beta": 112.54}, "sites": [["Hf", "2a", 0, 0, 0], ["Nb", "2d", 0.5, 0, 0.5], ["O", "4e", 0.1505, 0.1946, 0.346], ["O", "4e", 0.3512, 0.7058, 0.6484]], "relaxed_in": "r²SCAN", "starting_structure": "a calculated one from the Alexandria database"}, "values": {"formation_energy_with_its_atom_put_in_its_element_eV": 3.57, "the_same_with_no_atom_moved_eV": 8.92, "element_as": "hcp Hf (space group P6_3/mmc)", "change_of_net_moment_muB": 0.0}, "ground_state": {"method": "r²SCAN", "program": "dft", "energy_above_hull_meV_per_atom": 88, "magnetic_order": "antiferromagnetic"}, "notes_on_the_results": {"notes": ["Relaxing moves the nearest atoms: 6 O by 0.11 to 0.30 Å outwards.", "The vacancy is set against the supercell relaxed without it, which lies 0.10 eV under the undistorted crystal. A learned potential (PET-OMat) gave DFT its first guess, and found no other low minimum by pushing the atoms around this vacancy. From the undistorted crystal, DFT reached the same energy."]}, "run_times": {"this_property": ["The learned potential PET-OMat, relaxations of a supercell with a vacancy (95 atoms, 1 defect position): 66 s on 16 vCPUs (AMD EPYC).", "r²SCAN relaxation in a fixed cell, 3 runs (16 k-points, spin-polarised): from 9.4 min (95 atoms, 14 steps) to 13 min (96 atoms, 7 steps) on 16 vCPUs, summing to 34 min.", "r²SCAN single point, 3 runs (spin-polarised): from 29 s (24 atoms, 64 k-points) to 1.9 min (95 atoms, 16 k-points) on 16 vCPUs (AMD EPYC), summing to 3.6 min.", "r²SCAN single point, 2 runs (135 k-points, spin-polarised): 9.8 min (96 atoms) and 10 min (95 atoms) on 32 vCPUs.", "Together these used 21 vCPU-hours.", "Its runs, timed or not, include those on the perfect crystal, but not any shared ones behind its element's energy."]}}